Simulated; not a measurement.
{"formula": "MgCd3Te4", "space_group": "Amm2", "property": "effective masses", "method": {"name": "r²SCAN+rVV10 without spin–orbit coupling or phonons, as the bare bands' conductivity masses, averaged over each edge's carriers at 300 K", "program": "The DFT code and BoltzTraP2 26.3.1", "known_error": "In our tests against HSE06 with spin–orbit coupling, r²SCAN's mean masses were 8% off for the electrons of 12 semiconductors and 13% off for the holes of nine, which were mostly too light."}, "notes": ["A carrier's mass is the harmonic mean over directions.", "The distance to the next band is the least at one k-point, among the states within 0.1 eV of the edge.", "Spin–orbit coupling on its heavy atoms can change the masses markedly.", "The remaining notes are on the crystal's structure and ground state.", "The gap in r²SCAN+rVV10 is typically 20 to 30% too narrow, by our tests.", "With spin–orbit coupling a gap in r²SCAN+rVV10 is usually too narrow, so it needn't be nearer the real one than the gap without."], "values": {"electron_mass_mₑ": 0.13, "electron_masses_by_direction_mₑ": {"along a": 0.12, "along c": 0.13, "along b": 0.13}, "electron_density_of_states_mass_mₑ": 0.12, "effective_density_of_conduction_states_at_300_K_per_cm3": 1.1e+18, "conduction_bottom_at": "Γ", "distance_to_the_next_conduction_band_eV": 0.7, "hole_mass_mₑ": 0.67, "hole_masses_by_direction_mₑ": {"along a": 0.54, "along c": 0.67, "along b": 0.86}, "hole_density_of_states_mass_mₑ": 1.5, "effective_density_of_valence_states_at_300_K_per_cm3": 4.4e+19, "valence_top_at": "Γ", "distance_to_the_next_valence_band_eV": 0.0}, "structure": {"cell": {"a": 4.599, "b": 9.188, "c": 12.984}, "sites": [["Mg", "2a", 0, 0, 0], ["Cd", "2a", 0, 0, 0.4982], ["Cd", "4e", 0.5, 0.2489, 0.2491], ["Te", "2b", 0.5, 0, 0.1213], ["Te", "2b", 0.5, 0, 0.6239], ["Te", "4d", 0, 0.247, 0.8753]], "relaxed_in": "r²SCAN+rVV10", "starting_structure": "a calculated one, made by putting other elements into a structure from the Materials Project or the Crystallography Open Database and relaxing it with the learned potential PET-OMat"}, "ground_state": {"method": "r²SCAN+rVV10", "program": "dft", "energy_above_hull_meV_per_atom": 2, "magnetic_order": "none"}, "run_times": {"this_property": ["r²SCAN+rVV10 single point with band energies (8 atoms, 32 k-points, bands at 48 k-points): 18 s on 4 vCPUs (AMD EPYC).", "r²SCAN+rVV10 single point with band energies, 5 runs (8 atoms, 32 k-points): from 28 s (bands at 261 k-points) to 62 s (bands at 320 k-points) on 16 vCPUs, summing to 3.5 min.", "BoltzTraP2, band interpolation and Boltzmann transport (8 atoms, 4 bands, 747 irreducible k-points): 18 s on 4 vCPUs (AMD EPYC).", "Together these used 58 vCPU-minutes."]}}